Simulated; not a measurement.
{"formula": "BaSnO3", "space_group": "Pm-3m", "property": "the gap and the moments in a hybrid functional", "method": {"name": "a hybrid functional, starting from the crystal as relaxed in r²SCAN", "program": "dft", "settings": {"hybrid": "PBE0"}, "run_in": "PBE0", "as_run": ["The DFT code calculated the crystal as relaxed in r²SCAN, with no atom moved, in PBE0, which has 25% exact exchange at every range, with the rest of exchange and correlation from PBE."], "in_general": "Bands and any moments are made self-consistent in the hybrid from the ground state's magnetic order, with atoms held and without spin–orbit coupling. The less a crystal screens, the more exact exchange it needs. In our tests against 125 nonmagnetic solids' measured gaps, HSE06 was mostly nearer where PBE0 gave under 5 eV, which averaged 0.5 too wide. PBE0 was nearer above. Beyond 6.5 eV both fell short. The DFT code gives the levels and the moments, and our own scripts find the band edges among them."}, "notes": ["The DFT code calculated the crystal as relaxed in r²SCAN, with no atom moved, in PBE0, which has 25% exact exchange at every range, with the rest of exchange and correlation from PBE."], "values": {"band_gap_by_PBE0_in_eV": 3.23}, "structure": {"cell": {"a": 4.131}, "sites": [["Ba", "1a", 0, 0, 0], ["Sn", "1b", 0.5, 0.5, 0.5], ["O", "3c", 0, 0.5, 0.5]], "relaxed_in": "r²SCAN", "starting_structure": "a measured one from the Crystallography Open Database"}, "notes_on_the_results": {"notes": ["Band gap (PBE0): 3.23 eV, indirect, from R to Γ. The least direct gap is 3.66 eV, at Γ. r²SCAN's own gap is 1.56 eV, and its least direct gap is 2.04 eV."]}, "run_times": {"this_calculation": ["PBE0 single point (5 atoms, 128 k-points): 6 s on 16 vCPUs (Intel Xeon)."]}}